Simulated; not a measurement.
{"molecule": "RhCp(py)", "what": "How (cyclopentadienyl)(pyridine)rhodium ionises, takes up an electron and breaks into ions, in the gas", "formula": "C10H10NRh", "ligands": {"Cp": "cyclopentadienyl", "py": "pyridine"}, "about": "Each species is calculated as one molecule in vacuum, in its lowest form found. Molecules are chosen to fill series, and some have never been made.", "note": "RhCp(py) has 4 further Rh–C contacts at a bonding distance (2.09, 2.10, 2.12 Å).", "series": ["The ions of MCp(py), in the gas", "The ions of RhCpL (L neutral), in the gas", "Ions by the loss of Cp from MCp(py), in the gas", "Ions by the loss of Cp from RhCpL (L neutral), in the gas", "Ions by the loss of py from MCp(py), in the gas", "Ions by the loss of L from RhCpL (L neutral), in the gas"], "method": {"program": "PySCF 2.15.1, with density fitting. Our own code converges most of its orbitals, by direct minimisation, moves the atoms, and does some of its sums in a faster order.", "structures": "Relaxed in ωB97X-D3(BJ) and def2-TZVP (def2-SVP on C and H past 12 atoms), with core potentials beyond Kr, and with diffuse s and p functions for an anion. Differences of its forces gave the harmonic vibrations. Hirshfeld's charges and spins rest on spherical, spin-restricted Hartree–Fock atoms in their ground configurations, with fractional fillings.", "search": "A neutral's shapes, conformers and spins were searched with the learned potential OrbMol-v2, and then with DFT. Each ion was relaxed in its likely spins, first in def2-SVP, from the neutral's structure, from forms that the potential proposed and, with up to 8 atoms, from stretched and bent ones. It's the lowest form that any start reached, even if its bonds changed. Other isomers weren't searched for, and may lie lower. For RhCp(py)⁺, a low form with other bonds that the search had passed over was then tried in ωB97M-V. Whatever its spin, such a further form is given only if, with the shared terms, it's over 0.05 eV below the first in ωB97M-V, and below it in another functional too.", "energies": "Differences of single points on those structures, with all electrons and scalar relativity (X2C), in x2c-TZVPPall with diffuse s, p and d functions (on H, x2c-TZVPall with a diffuse s). Each electronic state is the lowest found in ωB97X-D3(BJ), and the other methods start from it. Open shells are unrestricted, and so is a singlet where that was found to lower it. The main method is ωB97M-V, whose VV10 term is added after convergence, and B2GP-PLYP is a double hybrid. Each species has the spin that is lowest in ωB97M-V, unless all three other functionals put another lower. PBE0, and r²SCAN more so, tend to spread a hole or an extra electron too widely, which makes such ions too stable. An anion counts only if it holds its electron, in ωB97M-V and at its own structure, since the energy of one that doesn't depends on the basis.", "shared_terms": "Every method's value includes the same spin–orbit shift, from two-component X2C with Boettger's screening, in a split-valence basis, with 30% exact and 70% non-collinear Slater exchange, whose spin part is scaled where a transition metal's spin would otherwise change. In tests that scaling itself lowered a state by up to 0.14 eV (2% of an ionisation energy), and which states had it isn't recorded. The shift can also miss much of a degenerate level's lowering, which matters most in small radicals of heavy metals. Adiabatic values and thresholds are for 0 K, with the same unscaled zero-point energies. Vertical ones have none. An affinity is positive where the anion lies below the neutral.", "neutrals_whose_search_was_refined_in_PBE0-D3(BJ)_in_dft": ["RhCp(py)", "Cp", "RhCp", "pyridine"]}, "checks_against_measurements": ["On 24 measured vertical ionisation energies of transition metals' compounds (d⁰ and d¹⁰ halides and oxides, metallocenes and two carbonyls), ωB97M-V is off by a mean of 0.22 eV (2.3%), which passes the limit of 5% that was set beforehand, as do its trends. It had no case like this one, so this counts as unchecked.", "On 23 measured adiabatic ionisation energies of transition metals' compounds (small oxides, carbonyls, Cp compounds and three monofluorides), ωB97M-V is off by a mean of 0.22 eV (2.9%), which passes the limit of 5% that was set beforehand, as do its trends. It had no case like this one, so this counts as unchecked.", "On 36 measured adiabatic electron affinities of transition metals' compounds (mostly oxides and carbonyls, with only two halides), ωB97M-V is off by a mean of 0.20 eV (9.8%), which passes the limit of 12% that was set beforehand, as do its trends. It had no case like this one, so this counts as unchecked.", "On 14 measured vertical detachment energies (two thirds of them of metal halides' closed-shell anions), ωB97M-V is off by a mean of 0.13 eV (2.7%), but that is too few to judge. It gave no value for 1 more. Its mean signed error is -2.0%, and its largest is 0.22 eV. Its differences between related molecules are 17% off, and 5 of the 5 that are clearly not zero have the right sign. The other methods' mean errors are PBE0-D3(BJ) 11.1% on 14, r²SCAN-D4 15.0% on 14, B2GP-PLYP-D3(BJ) 5.4% on 14, CCSD(T) 1.2% on 14.", "On 16 measured thresholds of dissociative ionisation (of halomethanes, three hydrides and three carbonyls), ωB97M-V is off by a mean of 0.25 eV (2.1%), which passes the limit of 3% that was set beforehand, as do its trends. It had no case like this one, so this counts as unchecked.", "Vertical affinities and the other thresholds have no check of their own."], "check_of_the_search": "120 of these molecules, of up to 25 atoms, were drawn at random and calculated again from other starts, with twice the search. Of 63 main-group ones, 59 kept their ionisation energies and adiabatic affinity within 0.05 eV (about 0.5% of an ionisation energy), and in 1 a value changed by over 0.2 eV or only one search found the ion. Of 57 with a transition metal, 54 kept their ionisation energies and adiabatic affinity within 0.05 eV (about 0.5% of an ionisation energy), and in none a value changed by over 0.2 eV or only one search found the ion.", "check_in_a_second_code": "Psi4 1.11 repeated ωB97M-V's single points for 56 small molecules drawn at random, from its own first guess and with no search for the electronic state. Of 99 adiabatic ionisation energies and affinities, 88 agree within 0.02 eV (about 0.2% of an ionisation energy, or 1% of an affinity), and 9 differ by over 0.1 eV. In 8 of those Psi4's total energies are the higher, as they would be if it stopped in a higher state. The median difference is 0.3 meV. ", "doubts": ["Some of these results are doubtful; see the notes after them."], "ionisation": {"vertical_ionisation_energy": {"eV": {"ωB97M-V": 7.28, "PBE0-D3(BJ)": 7.15, "r²SCAN-D4": 7.08, "B2GP-PLYP-D3(BJ)": 7.25}, "agreement": "They agree on its sign, and span 0.20 eV (3% of ωB97M-V's).", "of_which_eV": {"spin–orbit": 0.0}}, "adiabatic_ionisation_energy": {"the_ion_is": "rearranged", "eV": {"ωB97M-V": 6.22, "PBE0-D3(BJ)": 6.25, "r²SCAN-D4": 6.34, "B2GP-PLYP-D3(BJ)": 6.58}, "agreement": "They agree on its sign, and span 0.36 eV (6% of ωB97M-V's).", "of_which_eV": {"zero-point": 0.01, "spin–orbit": -0.01}}, "the_ion's_relaxation_from_the_neutral's_structure_in_ωB97M-V_eV": -1.07, "the_orbital_that_is_emptied_in_ωB97M-V": {"percent_on": {"C 2p": 60, "Rh 4d": 24, "N 2p": 11}, "rms_radius_Å": 2.2, "without_that_electron_it_is_a": "doublet"}, "notes": ["RhCp(py)⁺ has 3 stretched or broken Rh–C bonds (4.32, 4.86 Å).", "A spectrum is unlikely to show the adiabatic value, since that form is so unlike the neutral, and a barrier may lie between them.", "In ωB97M-V a doublet form of RhCp(py)⁺ with the neutral's bonds lies 0.03 eV higher at 0 K, and gives an ionisation energy of 6.25 eV."]}, "attachment": {"adiabatic_electron_affinity": {"the_ion_is": "rearranged", "eV": {"ωB97M-V": 0.53, "PBE0-D3(BJ)": 0.54, "r²SCAN-D4": 0.6, "B2GP-PLYP-D3(BJ)": 0.28}, "agreement": "They agree on its sign, and span 0.32 eV (60% of ωB97M-V's).", "of_which_eV": {"zero-point": 0.14, "spin–orbit": 0.01}}, "anion's_vertical_detachment_energy": {"the_ion_is": "rearranged", "eV": {"ωB97M-V": 1.78, "PBE0-D3(BJ)": 1.75, "r²SCAN-D4": 1.75, "B2GP-PLYP-D3(BJ)": 1.92}, "agreement": "They agree on its sign, and span 0.17 eV (10% of ωB97M-V's)."}, "the_extra_electron's_orbital_in_the_relaxed_anion_in_ωB97M-V": {"percent_on": {"Rh 4d": 55, "C 2p": 39}, "rms_radius_Å": 2.0, "note": "One of the two states is a broken-symmetry singlet, which can make this orbital too local.", "without_that_electron_it_is_a": "singlet"}, "notes": ["At the neutral's structure, RhCp(py)⁻ isn't bound in these calculations, so no vertical affinity is given.", "RhCp(py)⁻ has 1 stretched or broken Rh–N bond (3.62 Å).", "A spectrum is unlikely to show the adiabatic value, since that form is so unlike the neutral, and a barrier may lie between them.", "With its dipole of 2.8 D in ωB97M-V, the neutral may hold an electron very weakly at its own structure, farther out than these bases reach."]}, "breaking": {"a_threshold_is": "The least energy that an electron has to bring, for two parts at rest in their lowest forms. An ion can appear later than that, since no barrier or rate of breaking is calculated, and attachment happens only at the molecule's resonances, which aren't calculated either. A negative threshold means that the step gives out energy. To break a bond into neutrals or an ion pair, an electron usually has to excite the molecule first, which can take several eV more than the energy given. Only the breaks that are listed were calculated, and another, such as one within a ligand or the loss of H2 or HX, may need less.", "breaks": [{"parts": [{"species": "Rh(py)", "name": "(pyridine)rhodium", "spins": {"Rh(py)": "doublet", "Rh(py)⁺": "triplet", "Rh(py)⁻": "singlet"}, "in_ωB97M-V_eV": {"adiabatic ionisation energy, to Rh(py)⁺ (rearranged)": 6.04, "adiabatic electron affinity, to Rh(py)⁻ (rearranged)": 0.46}, "notes": ["Rh(py) has 3 further Rh–C contacts at a bonding distance (2.07, 2.26 Å).", "Rh(py)⁺ has 3 stretched or broken Rh–C bonds (4.31, 4.85 Å).", "In the search's def2-SVP, the lowest form with the neutral's bonds is a triplet 0.7 eV higher, which may not be a minimum.", "Rh(py)⁻ has 1 stretched or broken Rh–N bond (3.49 Å).", "In the search's def2-SVP, the lowest form with the neutral's bonds is a singlet 0.2 eV higher, which may not be a minimum."]}, {"species": "Cp", "name": "cyclopentadienyl radical", "spins": {"Cp": "doublet", "Cp⁺": "triplet", "Cp⁻": "singlet"}, "in_ωB97M-V_eV": {"adiabatic ionisation energy": 8.32, "adiabatic electron affinity": 1.78}}], "thresholds": [{"bond dissociation energy at 0 K": "RhCp(py) → Rh(py) + Cp", "eV": {"ωB97M-V": 3.65, "PBE0-D3(BJ)": 3.73, "r²SCAN-D4": 3.84, "B2GP-PLYP-D3(BJ)": 4.19}, "agreement": "They agree on its sign, and span 0.54 eV (15% of ωB97M-V's).", "of_which_eV": {"zero-point": -0.24, "spin–orbit": -0.02}}, {"dissociative ionisation": "e⁻ + RhCp(py) → Rh(py)⁺ (rearranged) + Cp + 2 e⁻", "eV": {"ωB97M-V": 9.69, "PBE0-D3(BJ)": 9.82, "r²SCAN-D4": 10.11, "B2GP-PLYP-D3(BJ)": 10.43}, "agreement": "They agree on its sign, and span 0.74 eV (8% of ωB97M-V's).", "of_which_eV": {"zero-point": -0.17, "spin–orbit": -0.06}, "dissociation_energy_of_RhCp(py)⁺_into_these_in_ωB97M-V_eV": 3.47}, {"dissociative ionisation": "e⁻ + RhCp(py) → Rh(py) + Cp⁺ + 2 e⁻", "eV": {"ωB97M-V": 11.97, "PBE0-D3(BJ)": 11.98, "r²SCAN-D4": 12.04, "B2GP-PLYP-D3(BJ)": 12.37}, "agreement": "They agree on its sign, and span 0.40 eV (3% of ωB97M-V's).", "of_which_eV": {"zero-point": -0.16, "spin–orbit": -0.02}, "dissociation_energy_of_RhCp(py)⁺_into_these_in_ωB97M-V_eV": 5.75}, {"dissociative attachment": "e⁻ + RhCp(py) → Rh(py)⁻ (rearranged) + Cp", "eV": {"ωB97M-V": 3.19, "PBE0-D3(BJ)": 3.04, "r²SCAN-D4": 2.99, "B2GP-PLYP-D3(BJ)": 3.09}, "agreement": "They agree on its sign, and span 0.20 eV (6% of ωB97M-V's).", "of_which_eV": {"zero-point": -0.27, "spin–orbit": 0.0}, "dissociation_energy_of_RhCp(py)⁻_into_these_in_ωB97M-V_eV": 3.71}, {"dissociative attachment": "e⁻ + RhCp(py) → Rh(py) + Cp⁻", "eV": {"ωB97M-V": 1.87, "PBE0-D3(BJ)": 2.0, "r²SCAN-D4": 2.15, "B2GP-PLYP-D3(BJ)": 2.35}, "agreement": "They agree on its sign, and span 0.48 eV (26% of ωB97M-V's).", "of_which_eV": {"zero-point": -0.24, "spin–orbit": -0.02}, "dissociation_energy_of_RhCp(py)⁻_into_these_in_ωB97M-V_eV": 2.4}, {"ion pair": "e⁻ + RhCp(py) → Rh(py)⁺ (rearranged) + Cp⁻ + e⁻", "eV": {"ωB97M-V": 7.91, "PBE0-D3(BJ)": 8.08, "r²SCAN-D4": 8.42, "B2GP-PLYP-D3(BJ)": 8.59}, "agreement": "They agree on its sign, and span 0.68 eV (9% of ωB97M-V's).", "of_which_eV": {"zero-point": -0.16, "spin–orbit": -0.06}}]}, {"parts": [{"species": "RhCp", "name": "(cyclopentadienyl)rhodium", "spins": {"RhCp": "triplet", "RhCp⁺": "doublet", "RhCp⁻": "quartet"}, "in_ωB97M-V_eV": {"adiabatic ionisation energy": 6.57, "adiabatic electron affinity": 0.5}}, {"species": "pyridine", "name": "pyridine", "spins": {"pyridine": "singlet", "pyridine⁺": "doublet"}, "in_ωB97M-V_eV": {"adiabatic ionisation energy": 9.12}, "notes": ["No form of pyridine⁻ was found that holds its electron and lies less than 1 eV above pyridine, in ωB97X-D3(BJ) and without zero-point energy."]}], "thresholds": [{"bond dissociation energy at 0 K": "RhCp(py) → RhCp + pyridine", "eV": {"ωB97M-V": 1.88, "PBE0-D3(BJ)": 2.04, "r²SCAN-D4": 2.29, "B2GP-PLYP-D3(BJ)": 2.57}, "agreement": "They agree on its sign, and span 0.69 eV (37% of ωB97M-V's).", "of_which_eV": {"zero-point": -0.09, "spin–orbit": -0.01}}, {"dissociative ionisation": "e⁻ + RhCp(py) → RhCp⁺ + pyridine + 2 e⁻", "eV": {"ωB97M-V": 8.45, "PBE0-D3(BJ)": 8.58, "r²SCAN-D4": 8.77, "B2GP-PLYP-D3(BJ)": 8.99}, "agreement": "They agree on its sign, and span 0.54 eV (6% of ωB97M-V's).", "of_which_eV": {"zero-point": -0.09, "spin–orbit": -0.01}, "dissociation_energy_of_RhCp(py)⁺_into_these_in_ωB97M-V_eV": 2.23}, {"dissociative ionisation": "e⁻ + RhCp(py) → RhCp + pyridine⁺ + 2 e⁻", "eV": {"ωB97M-V": 11.0, "PBE0-D3(BJ)": 10.98, "r²SCAN-D4": 11.11, "B2GP-PLYP-D3(BJ)": 11.7}, "agreement": "They agree on its sign, and span 0.72 eV (7% of ωB97M-V's).", "of_which_eV": {"zero-point": -0.14, "spin–orbit": -0.01}, "dissociation_energy_of_RhCp(py)⁺_into_these_in_ωB97M-V_eV": 4.78}, {"dissociative attachment": "e⁻ + RhCp(py) → RhCp⁻ + pyridine", "eV": {"ωB97M-V": 1.38, "PBE0-D3(BJ)": 1.41, "r²SCAN-D4": 1.51, "B2GP-PLYP-D3(BJ)": 1.95}, "agreement": "They agree on its sign, and span 0.57 eV (41% of ωB97M-V's).", "of_which_eV": {"zero-point": -0.11, "spin–orbit": -0.01}, "dissociation_energy_of_RhCp(py)⁻_into_these_in_ωB97M-V_eV": 1.9}, {"ion pair": "e⁻ + RhCp(py) → RhCp⁻ + pyridine⁺ + e⁻", "eV": {"ωB97M-V": 10.5, "PBE0-D3(BJ)": 10.35, "r²SCAN-D4": 10.32, "B2GP-PLYP-D3(BJ)": 11.07}, "agreement": "They agree on its sign, and span 0.75 eV (7% of ωB97M-V's).", "of_which_eV": {"zero-point": -0.17, "spin–orbit": -0.01}}]}], "notes": ["In ωB97M-V the lowest dissociative ionisation here is e⁻ + RhCp(py) → RhCp⁺ + pyridine + 2 e⁻, at 8.45 eV. It's the lowest in the other methods too.", "In ωB97M-V the lowest dissociative attachment here is e⁻ + RhCp(py) → RhCp⁻ + pyridine, at 1.38 eV. It's the lowest in the other methods too."]}, "structures": [{"species": "RhCp(py)", "spin": "singlet", "in_ωB97X-D3(BJ)": {"parts": [{"part": "Rh", "count": 1, "Hirshfeld_charge_e": 0.34}, {"part": "Cp", "count": 1, "distances_Å": {"Rh–C": [2.206, 2.206, 2.211, 2.236, 2.296]}, "Hirshfeld_charge_e": -0.11}, {"part": "py", "count": 1, "distances_Å": {"Rh–N": 2.963}, "Hirshfeld_charge_e": -0.23}], "angles_degrees": {"Cp–Rh–N": [141]}, "zero_point_energy_eV": 4.794, "atoms_Å": "Rh 0.000 0.000 0.000; C 1.018 1.959 -0.137; C 2.000 0.926 0.095; C 1.959 0.048 -1.015; C 0.970 0.543 -1.941; C 0.437 1.751 -1.419; H 0.809 2.793 0.533; H 2.648 0.838 0.965; H 2.564 -0.848 -1.148; H 0.718 0.089 -2.899; H -0.326 2.373 -1.886; C -0.403 -1.595 2.390; C -0.827 -0.246 1.933; C -1.858 -0.244 0.917; C -1.670 -1.264 -0.058; C -0.489 -2.053 0.194; N -0.239 -2.523 1.535; H -0.294 -1.820 3.460; H -0.817 0.574 2.657; H -2.658 0.497 0.856; H -2.294 -1.358 -0.949; H -0.152 -2.742 -0.585"}}, {"species": "RhCp(py)⁺", "spin": "doublet", "⟨S²⟩_in_ωB97M-V": 0.76, "spins_relaxed": ["doublet", "quartet"], "starts_relaxed": {"by the learned potential": 32, "by DFT": 4}, "in_ωB97X-D3(BJ)": {"parts": [{"part": "Rh", "count": 1, "Hirshfeld_charge_e": 0.44, "Hirshfeld_spin": 0.71}, {"part": "Cp", "count": 1, "distances_Å": {"Rh–C": [2.136, 2.136, 2.185, 2.233, 2.234]}, "Hirshfeld_charge_e": 0.21, "Hirshfeld_spin": 0.26}, {"part": "py", "count": 1, "distances_Å": {"Rh–N": 2.081}, "Hirshfeld_charge_e": 0.35, "Hirshfeld_spin": 0.03}], "angles_degrees": {"Cp–Rh–N": [137]}, "zero_point_energy_eV": 4.809, "atoms_Å": "Rh 0.000 0.000 0.000; C 1.006 -0.215 1.983; C 0.019 -1.205 1.764; C -1.274 -0.532 1.629; C -1.057 0.860 1.768; C 0.357 1.059 1.878; H 2.075 -0.383 2.120; H 0.173 -2.285 1.752; H -2.235 -1.030 1.500; H -1.814 1.643 1.715; H 0.854 2.027 1.951; C 0.341 -2.261 -1.941; C 0.072 -3.089 -3.023; C -1.100 -2.886 -3.752; C -1.961 -1.857 -3.369; C -1.622 -1.072 -2.275; N -0.489 -1.268 -1.576; H 1.244 -2.386 -1.339; H 0.775 -3.883 -3.284; H -1.340 -3.522 -4.608; H -2.891 -1.662 -3.908; H -2.270 -0.260 -1.936"}}, {"species": "RhCp(py)⁻", "spin": "doublet", "⟨S²⟩_in_ωB97M-V": 0.76, "spins_relaxed": ["doublet", "quartet"], "starts_relaxed": {"by the learned potential": 28, "by DFT": 4}, "in_ωB97X-D3(BJ)": {"parts": [{"part": "Rh", "count": 1, "Hirshfeld_charge_e": 0.23, "Hirshfeld_spin": 0.78}, {"part": "Cp", "count": 1, "distances_Å": {"Rh–C": [2.299, 2.311, 2.32, 2.33, 2.333]}, "Hirshfeld_charge_e": -0.58, "Hirshfeld_spin": 0.16}, {"part": "py", "count": 1, "distances_Å": {"Rh–N": 3.621}, "Hirshfeld_charge_e": -0.65, "Hirshfeld_spin": 0.06}], "angles_degrees": {"Cp–Rh–N": [154]}, "zero_point_energy_eV": 4.658, "atoms_Å": "Rh 0.000 0.000 0.000; C 1.684 1.612 0.086; C 2.115 0.526 -0.733; C 1.263 0.453 -1.881; C 0.287 1.488 -1.756; C 0.543 2.199 -0.545; H 2.148 1.941 1.016; H 2.965 -0.126 -0.529; H 1.359 -0.249 -2.709; H -0.509 1.707 -2.470; H -0.026 3.053 -0.174; C -1.051 -1.226 2.547; C -1.494 -0.436 1.424; C -1.710 -1.128 0.147; C -1.348 -2.540 0.176; C -0.859 -3.131 1.303; N -0.727 -2.488 2.528; H -0.985 -0.725 3.527; H -2.053 0.474 1.675; H -2.518 -0.832 -0.535; H -1.471 -3.141 -0.733; H -0.566 -4.187 1.297"}}], "notes_on_the_results": {"doubts": ["The methods disagree on the form of RhCp(py)⁺: another is lower in B2GP-PLYP-D3(BJ), by up to 0.10 eV.", "In ωB97M-V, RhCp(py) at the anion's structure is a mixture of spins (⟨S²⟩ is 0.40, against 0.00 for a pure singlet), and no energy is corrected for that.", "The run of RhCp(py) at the anion's structure with spin–orbit coupling didn't converge in its own spin, so its values lack that shift."]}, "run_times": ["ωB97X-D3(BJ) relaxations of a neutral species, with its vibrations, and its single points in four functionals and with spin–orbit coupling, and its ions at that structure, its Hartree–Fock orbitals and its dipole in small fields, in PySCF (22 atoms): 1,328 s on 16 vCPUs (AMD EPYC).", "search over the ions' shapes, conformers and spins, with the learned potential OrbMol-v2, 5 runs (10 to 22 atoms): 28 to 236 s each on 4 vCPUs (AMD EPYC).", "ωB97X-D3(BJ) relaxations of a cation, with its vibrations, and its single points in four functionals and with spin–orbit coupling, in PySCF (22 atoms): 2,344 s on 16 vCPUs (AMD EPYC).", "ωB97X-D3(BJ) relaxations of an anion, with its vibrations, and its single points in four functionals and with spin–orbit coupling, in PySCF (22 atoms): 2,624 s on 16 vCPUs (Intel Xeon).", "ωB97X-D3(BJ) relaxations of a cation, with its vibrations, and its single points in four functionals and with spin–orbit coupling, in PySCF, 3 runs (11 to 22 atoms): 581 to 1,190 s each on 8 vCPUs (AMD EPYC).", "search over shapes, conformers and spins, with the learned potential OrbMol-v2 (12 atoms): 41 s on 4 vCPUs (AMD EPYC).", "ωB97X-D3(BJ) relaxations of a neutral species, with its vibrations, and its single points in four functionals and with spin–orbit coupling, and its ions at that structure, its Hartree–Fock orbitals and its dipole in small fields, in PySCF, 2 runs (11 to 12 atoms): 1,481 to 2,338 s each on 8 vCPUs (AMD EPYC).", "ωB97X-D3(BJ) relaxations of an anion, with its vibrations, and its single points in four functionals and with spin–orbit coupling, in PySCF, 2 runs (11 to 12 atoms): 1,202 to 2,858 s each on 8 vCPUs (AMD EPYC).", "ωB97X-D3(BJ) relaxations of a neutral species, with its vibrations, and its single points in four functionals and with spin–orbit coupling, and its ions at that structure, its Hartree–Fock orbitals and its dipole in small fields, in PySCF, 2 runs (10 to 11 atoms): 519 to 590 s each on 4 vCPUs (AMD EPYC).", "ωB97X-D3(BJ) relaxations of a cation, with its vibrations, and its single points in four functionals and with spin–orbit coupling, in PySCF, 2 runs (10 to 11 atoms): 537 to 1,861 s each on 4 vCPUs (AMD EPYC, Intel Xeon).", "ωB97X-D3(BJ) relaxations of an anion, with its vibrations, and its single points in four functionals and with spin–orbit coupling, in PySCF (10 atoms): 441 s on 4 vCPUs (AMD EPYC).", "ωB97X-D3(BJ) relaxations of an anion, in PySCF (11 atoms): 216 s on 4 vCPUs (AMD EPYC).", "a repeat of two charges' ωB97M-V single points, for the orbital between them, in PySCF (22 atoms): 612 s on 16 vCPUs (AMD EPYC)."]}